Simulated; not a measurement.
{"formula": "NiAl3", "space_group": "Pnma", "property": "vacancy", "of": {"defect": "Al vacancy", "site": ["Al", "4c", 0.4902, 0.25, 0.9159], "charge": 0}, "method": {"name": "r²SCAN supercell, relaxed in a fixed cell", "program": "dft", "known_error": "In 25 pure metals the vacancy's energy was 0.3 eV from the measured one on average and up to 1.1 eV off; no alloy or metallic compound was checked, and of magnetic compounds only two oxides, whose O vacancies were 0.3 and 0.9 eV too high."}, "notes": ["It is in a supercell of 64 atoms that repeats every 9.8 Å.", "In the compound the chemical potential of Al is at most its element's, and wherever it is lower, the vacancy costs less by as much.", "An element's sites are numbered in the order in which the structure lists them."], "structure": {"cell": {"a": 6.587, "b": 7.306, "c": 4.761}, "sites": [["Ni", "4c", 0.1297, 0.25, 0.0559], ["Al", "4c", 0.4902, 0.25, 0.9159], ["Al", "8d", 0.1707, 0.5568, 0.8657]], "relaxed_in": "r²SCAN", "starting_structure": "a calculated one from the Materials Project"}, "values": {"formation_energy_with_its_atom_put_in_its_element_eV": 1.61, "the_same_with_no_atom_moved_eV": 1.88, "element_as": "fcc Al (space group Fm-3m)", "change_of_net_moment_muB": 0.0}, "ground_state": {"method": "r²SCAN", "program": "dft", "energy_above_hull_meV_per_atom": 0, "magnetic_order": "none"}, "notes_on_the_results": {"notes": ["Of the sites that DFT relaxed, the cheapest is Al1.", "Relaxing moves the nearest atoms: 3 Ni by 0.12 Å outwards on average; 6 Al by 0.01 to 0.15 Å inwards.", "A learned potential (PET-OMat) gave DFT its first guesses, and found no other low minimum by pushing the atoms around this vacancy. Also relaxed: Al2 from its first guess, 0.12 eV higher (its largest move is Al's 0.17 Å); Al2 from a pushed guess, 0.58 eV higher (its largest move is Ni's 2.28 Å and its tightest new contact is Ni–Ni at 2.60 Å)."]}, "run_times": {"this_property": ["The learned potential PET-OMat, relaxations of a supercell with a vacancy (63 atoms, 2 defect positions): 27 s on 16 vCPUs (AMD EPYC).", "r²SCAN relaxation in a fixed cell, 4 runs (16 k-points): from 1.8 min (64 atoms, 4 steps) to 4.9 min (63 atoms, 5 steps) on 16 vCPUs, summing to 12 min.", "r²SCAN single point, 11 runs: from 21 s (16 atoms, 756 k-points) to 13 min (63 atoms, 189 k-points) on 16 vCPUs, summing to 32 min.", "r²SCAN single point (16 atoms, 64 k-points): 6 s on 4 vCPUs (AMD EPYC).", "Together these used 12 vCPU-hours.", "Its runs, timed or not, include those on the perfect crystal, but not any shared ones behind its element's energy."]}}